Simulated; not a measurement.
{"formula": "KAmSiS4", "space_group": "P2_1", "property": "magnetic ground state among collinear orders", "method": {"name": "r²SCAN+rVV10", "program": "dft", "known_error": "On compounds of Ce, Yb and the actinides in our tests, it told rightly whether a magnet has a net moment or is an antiferromagnet in 29 of 41, and gave moments to 30 of 43 that have no magnetic order."}, "notes": ["The moments are spins alone, and a site's is that within a sphere whose radius is about 0.4 of its atom's shortest bond.", "A label such as S2 counts that element's sites, in the structure's order.", "The values with spin–orbit coupling rest on a further run, with no atom moved and the spins started along c. All the others leave it out.", "Nearly all the compounds of Am from which the hull is built are copies of like elements' compounds, so a missing competing phase is likelier than usual.", "A partly filled 5f shell has several states in r²SCAN, and a calculation can end in one that is up to 0.1 eV per atom above the lowest, with another gap and another ranking of the magnetic orders. In our tests against measurement, r²SCAN bound trivalent americium too weakly, by about 0.8 eV for each Am atom, and tetravalent by 0.4. So it can make americium divalent where it really isn't.", "The moments on americium are the spins alone, without the orbital moment. In trivalent americium, the usual kind, the orbital moment cancels the spin, so americium may really have no moment.", "r²SCAN puts the filled 5f levels of americium too high and the empty ones too low, so the real gap may be much wider than r²SCAN's.", "The ground state's two gaps alone don't show whether spin–orbit coupling has inverted the bands."], "caution": "Some of these results are doubtful; see the notes after them.", "values": {"magnetic_order": "ferromagnetic", "kind_of_order_is_decided_in_this_method": false, "net_moment_μB_per_formula_unit": 6.0, "magnetisation_T": 0.4, "site_moments_μB": {"Am": 5.87, "S2": -0.04, "S3": -0.04, "S4": -0.04}, "with_spin_orbit": {"sizes_of_spin_moments_μB": {"Am": 5.68}, "net_spin_moment_μB_per_formula_unit": 5.85}, "without_it_on_the_same_k_points": {"sizes_of_spin_moments_μB": {"Am": 5.87}, "net_spin_moment_μB_per_formula_unit": 6.0}, "list_of_orders": [{"order": "parallel spins", "energy_meV_per_magnetic_atom": 0}, {"order": "spins opposed in none of the Am–Am pairs at 4.41 Å, none at 5.08 Å and all at 7.99 Å", "energy_meV_per_magnetic_atom": 0.3}, {"order": "spins opposed in 1/4 of the Am–Am pairs at 4.41 Å, 1/4 at 5.08 Å and 1/4 at 7.99 Å", "energy_meV_per_magnetic_atom": 4.4}, {"order": "spins opposed in half of the Am–Am pairs at 4.41 Å, half at 5.08 Å and half at 7.99 Å", "energy_meV_per_magnetic_atom": 6.4}, {"order": "spins opposed in all of the Am–Am pairs at 4.41 Å, none at 5.08 Å and none at 7.99 Å", "energy_meV_per_magnetic_atom": 8.6}]}, "structure": {"cell": {"a": 6.495, "b": 6.641, "c": 8.47, "beta": 107.64}, "sites": [["K", "2a", 0.2299, 0, 0.4341], ["Am", "2a", 0.2654, 0.0297, 0.9445], ["Si", "2a", 0.285, 0.4833, 0.1829], ["S", "2a", 0.0918, 0.4792, 0.3418], ["S", "2a", 0.0856, 0.4362, 0.9351], ["S", "2a", 0.4722, 0.7504, 0.2099], ["S", "2a", 0.4781, 0.7518, 0.7708]], "relaxed_in": "r²SCAN+rVV10", "starting_structure": "a guess, made by putting other elements into another crystal's structure, with its cell estimated from like compounds, by learned potentials and a fit to DFT's volumes"}, "ground_state": {"method": "r²SCAN+rVV10", "program": "dft", "energy_above_hull_meV_per_atom": 0}, "notes_on_the_results": {"notes": ["By their coarse meshes of k-points, the list's energies can be several meV off.", "The magnetic order is undecided, since the lowest states are too close to rank with confidence. One of them has opposed spins and no net moment, and the values are for another.", "This is the lowest state found from 11 collinear starts. The list's distances and energies, per Am, are from rougher runs with fewer k-points, on the structure relaxed from parallel spins. With the full k-points, and relaxed only where that promised a gain, the best other state lies 0.3 meV per Am higher. The list leaves out further states, from +7.4 up."]}}